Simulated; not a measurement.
{"series": "Scattering at RhAl(110), with adsorbed oxygen", "what_changes": "its amount", "about": "These values are gathered from the members' own records, and the series may have further members that aren't given here. A pair of members is compared in the methods that have both. The methods disagree on it if two put it in opposite orders, each by more than any stated margin, and it's otherwise too close to tell if one is within that margin. Signs are counted likewise. A percentage is null where the mean size is within the margin. Agreement between methods doesn't show that they're right.", "quantities": [{"quantity": "drift_lost", "methods_and_checks": ["Plane-wave PAW DFT in the DFT code gave the probabilities with which the face reflects each Bloch state at the Fermi level of a half-infinite crystal into each other one. Boltzmann's equation then gave what that costs a current along the face, with the crystal's own band velocities and one mean free path for all states. Nothing is fitted. Structures were relaxed in r²SCAN (with rVV10 under a sheet), in cells about 1 nm wide, but for steps and ordered layers. A learned potential first relaxed any defects and roughness, and annealed or melted any cover that was laid at random, which may have ordered. All methods share those structures. Faces and their endings were chosen by their geometry, and not by their energies. drift_lost is 0 for a face that keeps every electron's velocity along it, and 1 for a diffuse one, and it passes 1 where electrons are turned back. One minus it is the specularity that gives a thick film the same resistivity under Fuchs' boundary condition on this crystal's own Fermi surface. That isn't the one that the free-electron formula would fit, nor the share that keeps its wavevector. The added resistivity times the thickness is for one such face on a film that is much thicker than the mean free path, and doesn't depend on that path. Both are means over the current's directions in the face, unless one is named. A point defect's cross-section is the rise in drift_lost over the flat bare face's, times the area for each defect. The atoms are frozen. Left out are roughness on scales beyond the cell, any conduction by surface states or by a covering layer itself, collisions while an electron lingers at the face, and a thin film's own quantised bands. This method missed its lab check. The main method differed from 14 measured rises in resistivity of thin single-crystal films, of 6 elemental metals, by a factor of 1.8 on average (all too low), with a guessed roughness or cover and the other face diffuse. In the one magnet it was over fourfold too low. It differed from 12 measured effects of covering or roughening a face by a factor of 2.0 on average, and on differences between one metal's covers did hardly better than predicting none. Nearly all of those measurements are from one laboratory. No compound has a firm check. Earlier calculations of scattering at faces missed too. For adsorbates in eight small cells, a cutoff of 570 eV, a thicker slab and a denser self-consistent mesh each moved drift_lost by at most 1.5%, four times the summed k-points by at most 3% (but one bare face's by 7%), and a deeper and finer relaxation by at most 6%. Cells 1.5 times as wide moved it by at most 3% for four rough faces and by +13% for an oxidised one, and raised four lone adsorbates' cross-sections by 0 to 23%. A smearing of 0.2 eV can itself change a face's reflections. Quantum wave packets, in tight-binding models fitted to DFT, were run on wide unrelaxed films 4 to 10 nm thick, with a lifetime of 15 fs. Their rise over the bulk's resistivity was the following multiple of this model's for the same finite film: 1.07 to 1.4 for rough Cu(111) and Cu(100), 1.4 to 1.6 for rough Rh(111), 1.6 to 2.4 for rough Mo(100), 0.8 to 0.9 for flat Cu(111), 1.2 to 1.3 for flat Rh(111), and 1.6 to 1.9 for flat Mo(100). On flat Cu(100) they gave a rise of 2 to 4%, where this model gives under 0.5%."], "members": [{"member": "flat and bare", "r²SCAN": 0.102, "PBEsol": 0.102, "LAK": 0.1}, {"member": "one adsorbed O in the cell", "note": "It has one in each 100 Å². Its own record has a doubt.", "r²SCAN": 0.33, "PBEsol": 0.318, "LAK": 0.329}, {"member": "about 4 O atoms on each nm², laid at random and annealed", "note": "Its own record has a doubt."}, {"member": "about 8 O atoms on each nm², laid at random and annealed", "note": "Its two samples' drift_lost differs by 0.10. Its own record has a doubt."}, {"member": "about 16 O atoms on each nm², laid at random and annealed", "note": "Its two samples' drift_lost differs by 0.23. Its own record has a doubt."}]}]}